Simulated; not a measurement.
{"formula": "CsGaCl4", "space_group": "Pnma", "property": "electric field gradients and quadrupole couplings", "method": {"name": "r²SCAN+rVV10", "program": "dft", "known_error": "In our tests on 74 crystals, 83 quadrupole couplings of various elements lay typically 10% from the measured ones, and within 25% four times in five, though small ones can be far off."}, "notes": ["The gradients are for atoms at rest. Vzz is the tensor's principal value of largest size. A coupling is the size of eQVzz/h, for the isotope's tabulated quadrupole moment Q (Stone, IAEA, INDC(NDS)-0833, 2021). A site's number counts its element's sites in the structure's order.", "The remaining notes are on the crystal's structure and ground state.", "The gap of a halide in r²SCAN+rVV10 is typically 25 to 35% too narrow, by our tests."], "structure": {"cell": {"a": 11.607, "b": 7.006, "c": 9.259}, "sites": [["Cs", "4c", 0.1796, 0.25, 0.1707], ["Ga", "4c", 0.0741, 0.25, 0.6927], ["Cl", "4c", 0.2262, 0.25, 0.555], ["Cl", "4c", 0.4136, 0.25, 0.9283], ["Cl", "8d", 0.0835, 0.0002, 0.8334]], "relaxed_in": "r²SCAN+rVV10", "starting_structure": "a measured one from the Crystallography Open Database"}, "values": {"sites": {"Cs": {"Vzz_1e21_V_per_m2": -3.75, "asymmetry": 0.12, "isotope": "133Cs", "quadrupole_coupling_size_MHz": 0.311, "highest_NQR_line_MHz": 0.066}, "Ga": {"Vzz_1e21_V_per_m2": -0.95, "asymmetry": 0.61, "isotope": "69Ga", "quadrupole_coupling_size_MHz": 3.91, "highest_NQR_line_MHz": 2.07}, "Cl1": {"Vzz_1e21_V_per_m2": 16.6, "asymmetry": 0.0, "Vzz_axis": "towards a neighbouring Ga", "isotope": "35Cl", "quadrupole_coupling_size_MHz": 32.8, "highest_NQR_line_MHz": 16.4}, "Cl2": {"Vzz_1e21_V_per_m2": 17.7, "asymmetry": 0.0, "Vzz_axis": "towards a neighbouring Ga", "isotope": "35Cl", "quadrupole_coupling_size_MHz": 34.9, "highest_NQR_line_MHz": 17.5}, "Cl3": {"Vzz_1e21_V_per_m2": 16.0, "asymmetry": 0.03, "Vzz_axis": "towards a neighbouring Ga", "isotope": "35Cl", "quadrupole_coupling_size_MHz": 31.7, "highest_NQR_line_MHz": 15.8}}}, "ground_state": {"method": "r²SCAN+rVV10", "program": "dft", "energy_above_hull_meV_per_atom": 0, "magnetic_order": "none"}, "notes_on_the_results": {"notes": ["By Löwdin's projections, Cl1's p orbital along the axis of Vzz holds 1.62 electrons, and the two across it 1.89 each on average; Cl2's p orbital along the axis of Vzz holds 1.60 electrons, and the two across it 1.91 each on average; Cl3's p orbital along the axis of Vzz holds 1.62 electrons, and the two across it 1.88 each on average. These counts move charge from anions to cations, so they compare only between sites with like neighbours, and to about 0.03 electron. In our tests such counts followed large changes of a gradient, but not always those of about 10%."]}, "run_times": {"this_property": ["r²SCAN+rVV10 single point with electric field gradients (24 atoms, 48 k-points): 19 s on 16 vCPUs (AMD EPYC).", "r²SCAN+rVV10 single point (24 atoms, 48 k-points): 23 s on 16 vCPUs (AMD EPYC).", "Together these used 11 vCPU-minutes."]}}